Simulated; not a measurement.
{"formula": "Pt6GaSn", "space_group": "I-42m", "property": "relaxed structure and formation energy", "method": {"name": "r²SCAN", "program": "our DFT code", "known_error": "On alloys and other crystals with few anions or none in our tests, it missed measured formation enthalpies by 0.05 eV per atom and volumes by 1.5% on average. Its competing phases and elements may have used any of our builds. Put on one zero, their energies agreed within 0.13 meV per atom in nine of ten, but about one magnetic run in fifty ended in another state."}, "notes": ["A learned potential took the relaxation's first steps, and DFT finished it. No distortion of lower symmetry was looked for, except any that an order of spins or orbitals brings, so the crystal may be unstable against one.", "The values with spin–orbit coupling rest on a further run, with no atom moved. All the others leave it out. In our tests on six compounds, our DFT code and VASP differed by 0.01 eV per atom on average in the coupling's effect on the formation energy.", "The hull is built from a list of measured and predicted phases of these elements, in the same method. Most of those were relaxed by a learned potential and then loosely by DFT, which in a few left the potential's cell as it was.", "In our tests the cohesive energies of 22 transition metals missed by 0.4 eV per atom on average, and a compound carries its elements' errors in proportion.", "The states at the Fermi level are averaged over about 0.1 eV.", "A label such as Pt1 counts that element's sites, in the structure's order.", "The formation energy is relative to fcc Pt, α-Ga and grey Sn.", "r²SCAN puts grey tin, the reference for Sn, about 0.1 eV per atom too far below white tin, the metal (against the real difference in Mehl et al., arXiv:2010.07168). So a metal's formation energy can be about 0.1 eV too high for each Sn atom, as our fit to measured intermetallics also finds, with a wide scatter. That changes its energy above the hull only where elemental Sn is a competing phase."], "values": {"formation_energy_eV_per_atom": -0.422, "energy_above_hull_meV_per_atom": 14, "cohesive_energy_eV_per_atom": 5.45, "band_gap_eV": 0.0, "states_at_fermi_level_per_eV_per_atom": 0.5, "unenhanced_sommerfeld_coefficient_mJ_per_K2_per_mol_of_atoms": 1.19, "density_g_per_cm3": 18.03, "volume_Å3_per_atom": 15.64, "magnetic_order": "none", "formation_energy_with_spin_orbit_eV_per_atom": -0.39, "band_gap_with_spin_orbit_eV": 0.0, "states_at_fermi_level_with_spin_orbit_per_eV_per_atom": 0.43, "dimensions_of_bonding": 3, "is_polar": false, "nearest_neighbours_Å": {"Pt–Ga": 2.71, "Pt–Sn": 2.74, "Pt–Pt": 2.8}, "neighbours": {"Pt1": "8 Pt (4 at 2.80 and 4 at 2.83 Å), 2 Ga at 2.81 Å and 2 Sn at 2.81 Å [cuboctahedron]", "Pt2": "2 Ga at 2.71 and 2.90 Å, 2 Sn at 2.74 and 2.87 Å and 8 Pt (2 at 2.80, 4 at 2.81 and 2 at 2.83 Å) [cuboctahedron]", "Ga": "12 Pt (4 at 2.71, 4 at 2.81 and 4 at 2.90 Å) [cuboctahedron]", "Sn": "12 Pt (4 at 2.74, 4 at 2.81 and 4 at 2.87 Å) [cuboctahedron]"}, "shortest_distances_of_other_pairs_Å": {"Ga–Sn": 3.97}, "lowest_mixture_of_other_formulas": [{"formula": "Pt12GaSn3", "space_group": "P4/mmm", "share_of_atoms": 0.667, "formation_energy_eV_per_atom": -0.415, "structure_is_from": "Alexandria"}, {"formula": "Pt3Ga", "space_group": "P4/mbm", "share_of_atoms": 0.333, "formation_energy_eV_per_atom": -0.48, "structure_is_from": "the Materials Project"}], "energy_above_that_mixture_meV_per_atom": 14}, "structure": {"cell": {"a": 5.611, "c": 7.947}, "sites": [["Pt", "4c", 0, 0.5, 0], ["Pt", "8i", 0.2357, 0.2357, 0.2473], ["Ga", "2a", 0, 0, 0], ["Sn", "2b", 0, 0, 0.5]], "relaxed_in": "r²SCAN", "before_relaxation": {"source": "a guess, made by putting other elements into another crystal's structure, and relaxing or resizing it with learned potentials", "space_group": "I-42m", "cell": {"a": 5.595, "c": 8.028}, "sites": [["Pt", "4c", 0, 0.5, 0], ["Pt", "8i", 0.2193, 0.2193, 0.244], ["Ga", "2a", 0, 0, 0], ["Sn", "2b", 0, 0, 0.5]]}}, "notes_on_the_results": {"notes": ["Another structure of this formula, one from Alexandria in space group P4/mmm, lies 11 meV per atom below the crystal. That structure has a formation energy of −0.434 eV per atom and 15.6 Å³ per atom, and is listed with 8 atoms in its primitive cell. On its own mesh of k-points, that structure's gap is zero in r²SCAN.", "No lower state came from starting with parallel spins."]}, "run_times": {"relaxation_and_ground_state": ["The learned potential PET-MAD, first guess at the structure, which DFT may not use (8 atoms): 10 s on 4 vCPUs (Intel Xeon).", "Our DFT code, r²SCAN single point, 4 runs (8 atoms): from 9 s (75 k-points, spin-polarised) to 18 s (245 k-points, spin-polarised, light settings) on 4 vCPUs, summing to 50 s.", "Our DFT code, r²SCAN relaxation, 2 runs (8 atoms, 7×7×7 k-mesh): 24 s (5 steps) and 24 s (4 steps) on 4 vCPUs.", "Our DFT code, r²SCAN relaxation (8 atoms, 9×9×9 k-mesh, 6 steps): 18 s on 16 vCPUs (AMD EPYC).", "Our DFT code, r²SCAN single point with band energies (8 atoms, 7×7×7 k-mesh, bands at 163 k-points): 37 s on 4 vCPUs (AMD EPYC).", "Our DFT code, r²SCAN single point with density of states (8 atoms, 5×5×5 k-mesh, 10×10×10 k-mesh for the density of states): 21 s on 4 vCPUs (AMD EPYC).", "Our DFT code, r²SCAN+SOC single point with density of states (8 atoms, 5×5×5 k-mesh, 10×10×10 k-mesh for the density of states): 20 s on 16 vCPUs (AMD EPYC).", "Together these used 21 vCPU-minutes."]}}